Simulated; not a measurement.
{"formula": "Nd3CuGeS7", "space_group": "P6_3", "property": "elastic stiffness", "method": {"name": "r²SCAN, from the stresses under strains of about 1% with the atoms relaxed, at 0 K", "program": "our DFT code", "known_error": "In our tests of r²SCAN on semiconductors and insulators without moments, the bulk modulus was typically 6% from the measured one (167 crystals), and the shear modulus 4%, mostly too high (57)."}, "notes": ["The constants are the independent ones, in Voigt's notation, with x along a and y in the plane of a and b.", "The first three moduli are a polycrystal's, as Hill's means of Reuss's and Voigt's bounds, and they give the sound speeds and the Debye temperature. The hydrostatic bulk modulus is a single crystal's, in the limit of zero pressure. The minimum conductivity is Cahill's estimate of what vibrations alone would carry in the same solid fully disordered, at high temperature, and isn't the crystal's.", "An elastically stable crystal can still have unstable vibrations.", "With 4f held in the core, any softening from those electrons' order or their response to a strain is left out. In our tests on 19 such crystals of trivalent lanthanides, eight of them elements, the bulk modulus was typically 4% from the measured one.", "The remaining notes are on the crystal's structure and ground state.", "Nd is calculated as trivalent, with its 4f electrons held in the core, so their moment and levels are left out. Its PAW file is pslibrary's, regenerated with an added f projector that was set by agreement with VASP.", "r²SCAN puts Cu's and Ag's filled d levels too high, so such a compound's gap is typically 0.6 to 1.1 eV too narrow, and can close."], "values": {"bulk_modulus_GPa": 69.4, "shear_modulus_GPa": 36.1, "young_modulus_GPa": 92.3, "poisson_ratio": 0.28, "elastically_stable": true, "elastic_constants_GPa": {"C11": 124, "C12": 40.5, "C13": 50.7, "C33": 95.6, "C44": 37.4}, "density_g_per_cm3": 5.0, "hydrostatic_bulk_modulus_GPa": 69.2, "bulk_modulus_bounds_GPa": [69.2, 69.7], "shear_modulus_bounds_GPa": [35.4, 36.7], "universal_anisotropy_index": 0.19, "bulk_over_shear_modulus": 1.92, "young_moduli_along_x_y_z_GPa": [95.0, 95.0, 64.3], "linear_compressibilities_along_x_y_z_per_TPa": [4.25, 4.25, 5.95], "longitudinal_sound_speed_km_per_s": 4.85, "transverse_sound_speed_km_per_s": 2.69, "mean_sound_speed_km_per_s": 2.99, "debye_temperature_K": 318, "minimum_lattice_thermal_conductivity_W_per_m_K": 0.73}, "measured": ["Measured: density 5.123 g/cm³ (hexagonal, X-ray density from lattice parameters).", "Measured: density 5.123 g/cm³ (hexagonal, calculated from X-ray cell)."], "structure": {"cell": {"a": 10.191, "c": 5.857}, "sites": [["Nd", "6c", 0.1276, 0.3567, 0], ["Cu", "2a", 0, 0, 0.4686], ["Ge", "2b", "1/3", "2/3", 0.5832], ["S", "2b", "1/3", "2/3", 0.2106], ["S", "6c", 0.0905, 0.2514, 0.4795], ["S", "6c", 0.1051, 0.5838, 0.7354]], "relaxed_in": "r²SCAN", "starting_structure": "a calculated one from the Materials Project"}, "ground_state": {"method": "r²SCAN", "program": "our DFT code", "energy_above_hull_meV_per_atom": 0, "magnetic_order_without_4f_moments": "none"}, "run_times": {"this_property": ["Our DFT code, r²SCAN relaxation in a fixed cell for the elastic constants, 5 runs (24 atoms, 45 k-points): from 20 s (3 steps) to 59 s (4 steps) on 16 vCPUs (AMD EPYC), summing to 3.0 min."]}}